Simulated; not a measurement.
{"formula": "YAl3O6", "space_group": "C2/c", "property": "shifts of the vibrations at Γ with pressure", "method": {"name": "harmonic modes at Γ, from force constants by perturbation theory in r²SCAN, in cells with 2% less and more volume, with the shape and atoms relaxed", "program": "The DFT code, with our own scripts for the modes and their slopes", "known_error": "In our tests on 14 insulators without moments, half of 62 measured slopes, all under 10 cm⁻¹ per GPa, were met within 0.4, and nine in ten within 1.1."}, "notes": ["A Grüneisen parameter is −d ln ν/d ln V, and a slope is that times the frequency over the bulk modulus, both at zero pressure and 0 K.", "In our tests, two codes' Grüneisen parameters differed by up to 0.15 for lines above 170 cm⁻¹, and mostly by up to 0.4 for those from 90 to 150, and none under 90 was compared. For a line near 90 cm⁻¹ that pressure softens fast, they were −5.9 and −4.4.", "Polar modes are taken at their transverse frequencies.", "The cell's angles change too, so the axes' changes needn't add up to the volume's.", "The remaining notes are on the crystal's structure and ground state.", "The gap in r²SCAN is typically 20 to 30% too narrow, by our tests."], "caution": "The crystal's structure or ground state is in some doubt; see the notes after the results.", "values": {"highest_mode_slope_cm-1_per_GPa": 4.0, "highest_mode_gruneisen_parameter": 0.77, "least_gruneisen_parameter_of_modes_from_50_cm-1": 0.35, "modes": [{"frequency_cm-1": 127, "symmetry": "Bg", "allowed_in": "Raman", "gruneisen_parameter": 0.5, "slope_cm-1_per_GPa": 0.4, "kinetic_energy_and_motion": "Y 76%"}, {"frequency_cm-1": 142, "symmetry": "Bu", "allowed_in": "infrared", "gruneisen_parameter": 1.2, "slope_cm-1_per_GPa": 1.0, "kinetic_energy_and_motion": "O 44%, Y 37%, Al 19%"}, {"frequency_cm-1": 151, "symmetry": "Ag", "allowed_in": "Raman", "gruneisen_parameter": 3.3, "slope_cm-1_per_GPa": 3.0, "kinetic_energy_and_motion": "O 45%, Y 31%, Al 24%"}, {"frequency_cm-1": 161, "symmetry": "Bg", "allowed_in": "Raman", "gruneisen_parameter": 2.0, "slope_cm-1_per_GPa": 1.9, "kinetic_energy_and_motion": "Y 80%"}, {"frequency_cm-1": 195, "symmetry": "Ag", "allowed_in": "Raman", "gruneisen_parameter": 1.54, "slope_cm-1_per_GPa": 1.8, "kinetic_energy_and_motion": "Y 53%, O 24%, Al 22%"}, {"frequency_cm-1": 206, "symmetry": "Bg", "allowed_in": "Raman", "gruneisen_parameter": 0.43, "slope_cm-1_per_GPa": 0.5, "kinetic_energy_and_motion": "O 70%, Al 24%"}, {"frequency_cm-1": 207, "symmetry": "Bu", "allowed_in": "infrared", "gruneisen_parameter": 2.5, "slope_cm-1_per_GPa": 3.0, "kinetic_energy_and_motion": "Y 41%, O 33%, Al 26%"}, {"frequency_cm-1": 214, "symmetry": "Au", "allowed_in": "infrared", "gruneisen_parameter": 2.73, "slope_cm-1_per_GPa": 3.4, "kinetic_energy_and_motion": "Y 62%, O 22%, Al 16%"}, {"frequency_cm-1": 248, "symmetry": "Bg", "allowed_in": "Raman", "gruneisen_parameter": 1.57, "slope_cm-1_per_GPa": 2.3, "kinetic_energy_and_motion": "Al 50%, O 34%, Y 16%"}, {"frequency_cm-1": 249, "symmetry": "Bu", "allowed_in": "infrared", "gruneisen_parameter": 0.42, "slope_cm-1_per_GPa": 0.6, "kinetic_energy_and_motion": "O 36%, Y 35%, Al 30%"}, {"frequency_cm-1": 250, "symmetry": "Ag", "allowed_in": "Raman", "gruneisen_parameter": 0.51, "slope_cm-1_per_GPa": 0.8, "kinetic_energy_and_motion": "O 71%, Al 28%"}, {"frequency_cm-1": 273, "symmetry": "Au", "allowed_in": "infrared", "gruneisen_parameter": 0.4, "slope_cm-1_per_GPa": 0.6, "kinetic_energy_and_motion": "O 80%, Al 20%"}, {"frequency_cm-1": 273, "symmetry": "Bu", "allowed_in": "infrared", "gruneisen_parameter": 0.35, "slope_cm-1_per_GPa": 0.6, "kinetic_energy_and_motion": "O 80%, Al 18%"}, {"frequency_cm-1": 287, "symmetry": "Bg", "allowed_in": "Raman", "gruneisen_parameter": 2.06, "slope_cm-1_per_GPa": 3.5, "kinetic_energy_and_motion": "O 82%"}, {"frequency_cm-1": 292, "symmetry": "Ag", "allowed_in": "Raman", "gruneisen_parameter": 1.19, "slope_cm-1_per_GPa": 2.0, "kinetic_energy_and_motion": "Al 60%, O 36%"}, {"frequency_cm-1": 313, "symmetry": "Au", "allowed_in": "infrared", "gruneisen_parameter": 0.7, "slope_cm-1_per_GPa": 1.3, "kinetic_energy_and_motion": "O 54%, Al 45%"}, {"frequency_cm-1": 317, "symmetry": "Bu", "allowed_in": "infrared", "gruneisen_parameter": 0.83, "slope_cm-1_per_GPa": 1.6, "kinetic_energy_and_motion": "Al 51%, O 48%"}, {"frequency_cm-1": 334, "symmetry": "Bg", "allowed_in": "Raman", "gruneisen_parameter": 0.67, "slope_cm-1_per_GPa": 1.3, "kinetic_energy_and_motion": "O 70%, Al 29%"}, {"frequency_cm-1": 340, "symmetry": "Ag", "allowed_in": "Raman", "gruneisen_parameter": 0.65, "slope_cm-1_per_GPa": 1.3, "kinetic_energy_and_motion": "O 62%, Al 35%"}, {"frequency_cm-1": 341, "symmetry": "Ag", "allowed_in": "Raman", "gruneisen_parameter": 1.75, "slope_cm-1_per_GPa": 3.5, "kinetic_energy_and_motion": "O 78%, Al 20%"}, {"frequency_cm-1": 351, "symmetry": "Bu", "allowed_in": "infrared", "gruneisen_parameter": 1.48, "slope_cm-1_per_GPa": 3.0, "kinetic_energy_and_motion": "O 65%, Al 21%"}, {"frequency_cm-1": 355, "symmetry": "Au", "allowed_in": "infrared", "gruneisen_parameter": 0.61, "slope_cm-1_per_GPa": 1.3, "kinetic_energy_and_motion": "O 88%"}, {"frequency_cm-1": 356, "symmetry": "Bg", "allowed_in": "Raman", "gruneisen_parameter": 1.06, "slope_cm-1_per_GPa": 2.2, "kinetic_energy_and_motion": "Al 57%, O 43%"}, {"frequency_cm-1": 384, "symmetry": "Bg", "allowed_in": "Raman", "gruneisen_parameter": 1.43, "slope_cm-1_per_GPa": 3.2, "kinetic_energy_and_motion": "O 54%, Al 42%"}, {"frequency_cm-1": 386, "symmetry": "Bu", "allowed_in": "infrared", "gruneisen_parameter": 1.91, "slope_cm-1_per_GPa": 4.3, "kinetic_energy_and_motion": "O 81%, Al 18%; stretches Al–O"}, {"frequency_cm-1": 388, "symmetry": "Au", "allowed_in": "infrared", "gruneisen_parameter": 0.73, "slope_cm-1_per_GPa": 1.7, "kinetic_energy_and_motion": "O 76%, Al 24%"}, {"frequency_cm-1": 392, "symmetry": "Ag", "allowed_in": "Raman", "gruneisen_parameter": 1.3, "slope_cm-1_per_GPa": 3.0, "kinetic_energy_and_motion": "O 79%, Al 17%"}, {"frequency_cm-1": 415, "symmetry": "Bu", "allowed_in": "infrared", "gruneisen_parameter": 1.3, "slope_cm-1_per_GPa": 3.2, "kinetic_energy_and_motion": "O 54%, Al 44%; stretches Al–O"}, {"frequency_cm-1": 425, "symmetry": "Au", "allowed_in": "infrared", "gruneisen_parameter": 0.83, "slope_cm-1_per_GPa": 2.1, "kinetic_energy_and_motion": "O 50%, Al 47%"}, {"frequency_cm-1": 432, "symmetry": "Ag", "allowed_in": "Raman", "gruneisen_parameter": 1.47, "slope_cm-1_per_GPa": 3.7, "kinetic_energy_and_motion": "O 69%, Al 30%"}, {"frequency_cm-1": 435, "symmetry": "Bg", "allowed_in": "Raman", "gruneisen_parameter": 1.16, "slope_cm-1_per_GPa": 3.0, "kinetic_energy_and_motion": "O 75%, Al 25%"}, {"frequency_cm-1": 454, "symmetry": "Bu", "allowed_in": "infrared", "gruneisen_parameter": 0.94, "slope_cm-1_per_GPa": 2.5, "kinetic_energy_and_motion": "O 94%"}, {"frequency_cm-1": 458, "symmetry": "Au", "allowed_in": "infrared", "gruneisen_parameter": 1.36, "slope_cm-1_per_GPa": 3.7, "kinetic_energy_and_motion": "O 60%, Al 40%; stretches Al–O"}, {"frequency_cm-1": 482, "symmetry": "Bg", "allowed_in": "Raman", "gruneisen_parameter": 1.25, "slope_cm-1_per_GPa": 3.5, "kinetic_energy_and_motion": "Al 72%, O 27%; stretches Al–O"}, {"frequency_cm-1": 504, "symmetry": "Ag", "allowed_in": "Raman", "gruneisen_parameter": 0.52, "slope_cm-1_per_GPa": 1.5, "kinetic_energy_and_motion": "O 79%, Al 21%"}, {"frequency_cm-1": 517, "symmetry": "Au", "allowed_in": "infrared", "gruneisen_parameter": 0.91, "slope_cm-1_per_GPa": 2.8, "kinetic_energy_and_motion": "O 59%, Al 41%"}, {"frequency_cm-1": 525, "symmetry": "Bu", "allowed_in": "infrared", "gruneisen_parameter": 0.84, "slope_cm-1_per_GPa": 2.6, "kinetic_energy_and_motion": "Al 67%, O 33%; stretches Al–O"}, {"frequency_cm-1": 526, "symmetry": "Bg", "allowed_in": "Raman", "gruneisen_parameter": 0.84, "slope_cm-1_per_GPa": 2.6, "kinetic_energy_and_motion": "O 93%"}, {"frequency_cm-1": 534, "symmetry": "Au", "allowed_in": "infrared", "gruneisen_parameter": 0.97, "slope_cm-1_per_GPa": 3.0, "kinetic_energy_and_motion": "O 96%"}, {"frequency_cm-1": 540, "symmetry": "Ag", "allowed_in": "Raman", "gruneisen_parameter": 0.82, "slope_cm-1_per_GPa": 2.6, "kinetic_energy_and_motion": "O 67%, Al 33%"}, {"frequency_cm-1": 552, "symmetry": "Bg", "allowed_in": "Raman", "gruneisen_parameter": 0.89, "slope_cm-1_per_GPa": 2.9, "kinetic_energy_and_motion": "O 56%, Al 41%"}, {"frequency_cm-1": 609, "symmetry": "Bu", "allowed_in": "infrared", "gruneisen_parameter": 0.81, "slope_cm-1_per_GPa": 2.9, "kinetic_energy_and_motion": "O 54%, Al 45%; stretches Al–O"}, {"frequency_cm-1": 611, "symmetry": "Au", "allowed_in": "infrared", "gruneisen_parameter": 0.77, "slope_cm-1_per_GPa": 2.8, "kinetic_energy_and_motion": "Al 58%, O 42%; stretches Al–O"}, {"frequency_cm-1": 643, "symmetry": "Ag", "allowed_in": "Raman", "gruneisen_parameter": 0.79, "slope_cm-1_per_GPa": 3.0, "kinetic_energy_and_motion": "O 71%, Al 28%"}, {"frequency_cm-1": 656, "symmetry": "Bg", "allowed_in": "Raman", "gruneisen_parameter": 0.6, "slope_cm-1_per_GPa": 2.3, "kinetic_energy_and_motion": "Al 64%, O 36%; stretches Al–O"}, {"frequency_cm-1": 716, "symmetry": "Au", "allowed_in": "infrared", "gruneisen_parameter": 1.3, "slope_cm-1_per_GPa": 5.5, "kinetic_energy_and_motion": "O 83%, Al 17%; stretches Al–O"}, {"frequency_cm-1": 729, "symmetry": "Bg", "allowed_in": "Raman", "gruneisen_parameter": 1.31, "slope_cm-1_per_GPa": 5.6, "kinetic_energy_and_motion": "O 88%; stretches Al–O"}, {"frequency_cm-1": 738, "symmetry": "Bu", "allowed_in": "infrared", "gruneisen_parameter": 1.5, "slope_cm-1_per_GPa": 6.5, "kinetic_energy_and_motion": "O 58%, Al 42%; stretches Al–O"}, {"frequency_cm-1": 794, "symmetry": "Ag", "allowed_in": "Raman", "gruneisen_parameter": 1.17, "slope_cm-1_per_GPa": 5.5, "kinetic_energy_and_motion": "O 69%, Al 31%; stretches Al–O"}, {"frequency_cm-1": 810, "symmetry": "Bu", "allowed_in": "infrared", "gruneisen_parameter": 0.85, "slope_cm-1_per_GPa": 4.0, "kinetic_energy_and_motion": "O 75%, Al 25%; stretches Al–O"}, {"frequency_cm-1": 820, "symmetry": "Ag", "allowed_in": "Raman", "gruneisen_parameter": 0.99, "slope_cm-1_per_GPa": 4.8, "kinetic_energy_and_motion": "O 73%, Al 27%; stretches Al–O"}, {"frequency_cm-1": 837, "symmetry": "Bu", "allowed_in": "infrared", "gruneisen_parameter": 0.95, "slope_cm-1_per_GPa": 4.7, "kinetic_energy_and_motion": "O 72%, Al 28%; stretches Al–O"}, {"frequency_cm-1": 839, "symmetry": "Bg", "allowed_in": "Raman", "gruneisen_parameter": 1.24, "slope_cm-1_per_GPa": 6.1, "kinetic_energy_and_motion": "O 67%, Al 32%; stretches Al–O"}, {"frequency_cm-1": 845, "symmetry": "Au", "allowed_in": "infrared", "gruneisen_parameter": 1.15, "slope_cm-1_per_GPa": 5.7, "kinetic_energy_and_motion": "O 69%, Al 31%; stretches Al–O"}, {"frequency_cm-1": 850, "symmetry": "Ag", "allowed_in": "Raman", "gruneisen_parameter": 1.0, "slope_cm-1_per_GPa": 5.0, "kinetic_energy_and_motion": "O 77%, Al 23%; stretches Al–O"}, {"frequency_cm-1": 884, "symmetry": "Au", "allowed_in": "infrared", "gruneisen_parameter": 0.78, "slope_cm-1_per_GPa": 4.1, "kinetic_energy_and_motion": "O 86%; stretches Al–O"}, {"frequency_cm-1": 892, "symmetry": "Bg", "allowed_in": "Raman", "gruneisen_parameter": 0.77, "slope_cm-1_per_GPa": 4.0, "kinetic_energy_and_motion": "O 83%, Al 17%; stretches Al–O"}], "bulk_modulus_GPa": 170, "percent_change_of_axes_for_1_percent_of_volume": {"a": 0.32, "b": 0.39, "c": 0.33}}, "structure": {"cell": {"a": 9.83, "b": 8.524, "c": 5.253, "beta": 104.29}, "sites": [["Y", "4e", 0, 0.1819, 0.25], ["Al", "4e", 0, 0.5869, 0.25], ["Al", "8f", 0.2141, 0.1011, 0.7844], ["O", "8f", 0.1015, 0.4113, 0.1199], ["O", "8f", 0.1255, 0.2711, 0.6566], ["O", "8f", 0.1399, -0.0329, 0.5326]], "relaxed_in": "r²SCAN", "starting_structure": "a calculated one from the Alexandria database"}, "ground_state": {"method": "r²SCAN", "program": "dft", "energy_above_hull_meV_per_atom": 42, "magnetic_order": "none"}, "notes_on_the_results": {"notes": ["A separate calculation of its harmonic spectrum, by frozen waves, found no imaginary mode at its own wavevectors.", "The remaining notes are on the crystal's structure and ground state.", "The crystal's relaxation moved far from the starting structure."]}, "run_times": {"this_property": ["r²SCAN relaxation in a fixed cell, 7 runs (20 atoms, 180 k-points): from 12 s (3 steps) to 26 s (5 steps) on 16 vCPUs (AMD EPYC), summing to 2.2 min.", "r²SCAN DFPT Γ-point phonons with their ground state, 3 runs (20 atoms, 48 k-points): 18 to 39 s each on 16 vCPUs, summing to 78 s.", "Together these used 57 vCPU-minutes."]}}